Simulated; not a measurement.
{"formula": "PtSiSb", "space_group": "P2_1/c", "property": "elastic stiffness", "method": {"name": "r²SCAN, from the stresses under strains of about 1% with the atoms relaxed, at 0 K", "program": "dft", "known_error": "In our tests of r²SCAN on semiconductors and insulators without moments, the bulk modulus was typically 6% from the measured one (167 crystals), and the shear modulus 4%, mostly too high (57). The strained cells have tetrahedra with Blöchl's correction."}, "notes": ["The constants are the independent ones, in Voigt's notation, with x along a and y in the plane of a and b.", "The first three moduli are a polycrystal's, as Hill's means of Reuss's and Voigt's bounds, and they give the sound speeds and the Debye temperature. The hydrostatic bulk modulus is a single crystal's, in the limit of zero pressure. The minimum conductivity is Cahill's estimate of what vibrations alone would carry in the same solid fully disordered, at high temperature, and isn't the crystal's.", "An elastically stable crystal can still have unstable vibrations.", "The values leave out spin–orbit coupling."], "caution": "The crystal's structure or ground state is in some doubt; see the notes after the results.", "structure": {"cell": {"a": 6.414, "b": 6.357, "c": 6.422, "beta": 115.39}, "sites": [["Pt", "4e", 0.212, 0.0159, 0.211], ["Si", "4e", 0.151, 0.1398, 0.8311], ["Sb", "4e", 0.3385, 0.6217, 0.1473]], "relaxed_in": "r²SCAN", "starting_structure": "a calculated one from the Alexandria database"}, "values": {"bulk_modulus_GPa": 134, "shear_modulus_GPa": 81.4, "young_modulus_GPa": 203, "poisson_ratio": 0.25, "elastically_stable": true, "elastic_constants_GPa": {"C11": 248, "C12": 69.7, "C13": 76.6, "C22": 312, "C23": 62.9, "C33": 245, "C44": 69.4, "C55": 70.5, "C66": 93.8, "C15": 13.9, "C25": -18.0, "C35": -31.2, "C46": -25.6}, "density_g_per_cm3": 9.68, "hydrostatic_bulk_modulus_GPa": 133, "bulk_modulus_bounds_GPa": [133, 136], "shear_modulus_bounds_GPa": [76.3, 86.4], "universal_anisotropy_index": 0.69, "bulk_over_shear_modulus": 1.65, "young_moduli_along_x_y_z_GPa": [206, 281, 200], "linear_compressibilities_along_x_y_z_per_TPa": [2.44, 2.14, 2.95], "longitudinal_sound_speed_km_per_s": 5.01, "transverse_sound_speed_km_per_s": 2.9, "mean_sound_speed_km_per_s": 3.22, "debye_temperature_K": 355, "minimum_lattice_thermal_conductivity_W_per_m_K": 0.82}, "ground_state": {"method": "r²SCAN", "program": "dft", "energy_above_hull_meV_per_atom": 9, "magnetic_order": "none"}, "notes_on_the_results": {"notes": ["The remaining notes are on the crystal's structure and ground state.", "The crystal lies 9 meV per atom above another structure of this formula, a measured one (COD 1536208) in space group Pbca.", "Without spin–orbit coupling, a narrow gap in r²SCAN of a compound of Sb, Te, Hg or Tl can be too wide as well as too narrow."]}, "run_times": {"this_property": ["r²SCAN relaxation in a fixed cell for the elastic constants, 8 runs (12 atoms, 11×11×11 k-mesh): from 47 s (5 steps) to 1.7 min (4 steps) on 16 vCPUs (AMD EPYC), summing to 10 min."]}}